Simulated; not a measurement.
{"formula": "Li2CuO2", "space_group": "C2/m", "property": "dielectric response", "method": {"name": "r²SCAN finite displacements for the vibrations and the Born charges, by forces and Berry phases, and HSE06 perturbation theory for the electronic permittivity, at 0 K, in its magnetic order and averaged over that order's domains", "program": "dft", "known_error": "In our tests of this method on magnetic insulators in which HSE06 gave a value, most of them with a U, the electronic permittivity was typically 5% from the measured one (12 crystals, whose mean errors reached 10%), and the static one typically 7% (15, many measured at room temperature, whose mean errors reached 21%)."}, "notes": ["Perturbation theory here doesn't take r²SCAN with spin, so the electronic permittivity is HSE06's, on the same structure.", "The indices and the reflectance, at normal incidence, hold well below the gap and above the vibrations, and the polarisability is by Clausius and Mossotti's relation. A single permittivity is a mean over directions, and the single index and the reflectance follow from the mean electronic permittivity. The principal indices are listed lowest first, and the birefringence is their spread.", "Tensors have x along a and y in the plane of a and b, and a Born tensor is that of the atom at its site's listed position, with a row for each direction of the field.", "The listed frequencies are harmonic, at Γ and transverse, with each degenerate set given once. Stability away from Γ wasn't calculated.", "The remaining notes are on the crystal's structure and ground state.", "A real form can lie above another if it is made at high pressure or temperature. DFT can also misrank two forms, as r²SCAN puts rutile above anatase, and hcp Co above bcc.", "r²SCAN binds monovalent Cu in oxides too weakly against divalent Cu and the metal, by about 0.1 eV for each Cu atom in our test against measurement. So it makes Cu₂O unstable against CuO and Cu, though the real one is stable.", "r²SCAN can choose the wrong magnetic order, or give one to a crystal that really has none."], "caution": "Some of these results are doubtful; see the notes after them.", "structure": {"cell": {"a": 6.322, "b": 2.822, "c": 5.256, "beta": 103.1}, "sites": [["Li", "4i", 0.3272, 0, 0.3573], ["Cu", "2a", 0, 0, 0], ["O", "4i", 0.3936, 0, 0.7441]], "relaxed_in": "r²SCAN", "starting_structure": "a calculated one from the Materials Project"}, "values": {"static_permittivity": 7.62, "electronic_permittivity": 3.62, "ionic_permittivity": 4.0, "refractive_index": 1.9, "principal_refractive_indices": [1.752, 1.884, 2.057], "birefringence": 0.305, "reflectance_below_the_gap": 0.097, "electronic_polarisability_Å3_per_formula_unit": 5.08, "static_permittivity_tensor": [[6.15, 0, 0.42], [0, 8.69, 0], [0.42, 0, 8.02]], "electronic_permittivity_tensor": [[3.12, 0, 0.15], [0, 4.23, 0], [0.15, 0, 3.5]], "born_charges_e": [{"site": "Li", "mean": 1.07, "tensor": [[1.05, 0, 0.04], [0, 0.92, 0], [0.06, 0, 1.24]]}, {"site": "Cu", "mean": 1.52, "tensor": [[0.85, 0, 0.21], [0, 2.42, 0], [0.22, 0, 1.28]]}, {"site": "O", "mean": -1.83, "tensor": [[-1.47, 0, -0.14], [0, -2.13, 0], [-0.17, 0, -1.88]]}], "infrared_active_frequencies_cm-1": [251, 292, 447, 465, 476, 496], "permittivity_that_each_adds": [0.15, 0.09, 0.47, 0.86, 1.39, 1.05], "other_optical_frequencies_cm-1": [257, 284, 404, 500, 545, 591], "highest_polar_longitudinal_frequency_cm-1": 719}, "ground_state": {"method": "r²SCAN", "program": "dft", "energy_above_hull_meV_per_atom": 31, "magnetic_order": "antiferromagnetic"}, "notes_on_the_results": {"notes": ["Of the 4.00 that the ions add to the mean permittivity, 1.39 comes from the vibration at 476 cm⁻¹ (kinetic energy 68% O, 16% Cu and 16% Li), 1.05 from that at 496 cm⁻¹ (65% Li and 35% O) and 0.86 from that at 465 cm⁻¹ (59% O, 22% Cu and 18% Li). The lowest vibration that adds 0.1 or more is at 251 cm⁻¹ (42% Cu, 41% O and 17% Li), and adds 0.15. The polar vibrations' mean frequency, weighted by what each adds and taken over inverse squares, is 446 cm⁻¹.", "The lowest optical vibration's kinetic energy is 42% Cu, 41% O and 17% Li, and the highest one's 69% O and 31% Li.", "Where the gap without exact exchange is narrow or closed, as it is here, HSE06's electronic permittivity can be far off.", "The structure's symmetry forbids piezoelectricity.", "For comparison, the crystal was relaxed again and calculated wholly in PBEsol, with a U of 7 eV on Cu. Its volume there is 0.2% smaller. Its gap on the k-mesh is then 1.55 eV. That gives a mean electronic permittivity of 4.70 and a static one of 8.89, with the lowest vibration at 234 cm⁻¹. That relaxation, and any run in PBEsol with phonons or Berry phases, count in this record's times, but not in its values.", "The remaining notes are on the crystal's structure and ground state.", "The crystal lies 31 meV per atom above another structure of this formula, a measured one (COD 1006072) in space group Immm.", "A non-collinear magnetic order, of which none was calculated, is likely to be lower.", "Without a U, the gap in r²SCAN of a compound with moments on an open d shell can be several times too narrow."]}, "run_times": {"this_property": ["r²SCAN finite-difference Γ-point phonons with their ground state (20 atoms, 96 k-points, spin-polarised): 10 min on 16 vCPUs (Intel Xeon).", "r²SCAN single point with Berry-phase polarisation, 31 runs (20 atoms, 162 k-points, spin-polarised): 15 to 56 s each on 16 vCPUs, summing to 18 min.", "HSE06 single point (20 atoms, 30 k-points, spin-polarised): 88 s on 16 vCPUs (Intel Xeon).", "HSE06 DFPT permittivity and Born charges with their ground state (20 atoms, 30 k-points, further k-points of its own for the field's response, spin-polarised): 5.4 min on 32 vCPUs (Intel Xeon).", "PBEsol+U single point, 4 runs (20 atoms, spin-polarised): from 11 s (30 k-points, light settings) to 26 s (56 k-points) on 4 vCPUs (Intel Xeon), summing to 68 s.", "PBEsol+U single point (20 atoms, 224 k-points, spin-polarised): 18 s on 16 vCPUs (Intel Xeon).", "PBEsol+U search for the lowest filling of the orbitals, 2 runs (20 atoms, 18 k-points, spin-polarised, light settings): 9 to 17 s each on 4 vCPUs (Intel Xeon).", "PBEsol+U relaxation (20 atoms, 56 k-points, spin-polarised, 7 steps): 22 s on 16 vCPUs (Intel Xeon).", "PBEsol+U single point with band energies, 3 runs (20 atoms, 224 k-points, spin-polarised): from 23 s (bands at 52 k-points) to 52 s (bands at 180 k-points) on 16 vCPUs (Intel Xeon), summing to 1.7 min.", "PBEsol+U DFPT Γ-point phonons, permittivity and Born charges with their ground state (20 atoms, 80 k-points, further k-points of its own for the field's response, spin-polarised): 87 s on 16 vCPUs (Intel Xeon).", "Together these used 12 vCPU-hours."]}}